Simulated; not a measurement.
{"formula": "CaSn(BO3)2", "space_group": "R-3", "property": "point defect", "of": {"defect": "interstitial O"}, "method": {"name": "HSE06 supercell at one k-point, with the atoms held where r²SCAN left them after a search in PBEsol, and corrected for its size", "program": "VASP 6.6.1, with our DFT code for the band gap and the permittivities, and pydefect 0.10.1 for the correction"}, "notes": ["Charges from +2 to −2 were calculated, in a supercell of 80 atoms whose images lie 9.7 Å apart. There, at one mean-value k-point, away from Γ, VASP relaxed 16 defect structures with PBEsol, and then, with r²SCAN, the best at each charge that the defect held. A relaxation stops, often at its first step in the second functional, once it is predicted to gain under 4 meV more in the first or 8 meV in the second, and that gain is counted. One that runs out of steps may have up to 50 meV left. The size correction (after Kumagai and Oba) uses a static permittivity of 7.6 to 9.0 by axis.", "Each charge's spin was chosen at a k-point that splits degenerate levels, and in PBEsol unless another came close there, so a higher one may be the true one. Only its likeliest places were calculated, so a lower one may have been missed. Only the nearest neighbours are listed, so longer bonds may be left out.", "The remaining notes are on the crystal's structure and ground state.", "The gap in r²SCAN is typically 20 to 30% too narrow, by our tests."], "caution": "Some of these results are doubtful; see the notes after them.", "values": {"host_band_gap_eV": 5.88, "stable_charges": [1, 0, -1, -2], "further_charges_may_be_stable": true, "transition_levels": [{"charges": "+1/0", "above_valence_band_eV": 0.77, "below_conduction_band_eV": 5.11}, {"charges": "0/-1", "above_valence_band_eV": 3.09, "below_conduction_band_eV": 2.79}, {"charges": "-1/-2", "above_valence_band_eV": 3.31, "below_conduction_band_eV": 2.57}]}, "structure": {"cell": {"a": 4.868, "c": 16.104}, "sites": [["Ca", "3a", 0, 0, 0], ["Sn", "3b", 0, 0, 0.5], ["B", "6c", 0, 0, 0.2396], ["O", "18f", 0.0292, 0.7331, 0.2419]], "relaxed_in": "r²SCAN", "starting_structure": "a measured one from the Crystallography Open Database"}, "ground_state": {"method": "r²SCAN", "program": "our DFT code", "energy_above_hull_meV_per_atom": 0, "magnetic_order": "none"}, "notes_on_the_results": {"notes": ["VASP then ran HSE06 on five of the defect's structures and on the perfect cell, with the atoms held. Those are the states that were stable in r²SCAN or might become so, and the hybrid hasn't tested any other charge. The valence-band top is the perfect cell's highest level, moved by r²SCAN's step from its k-point to the true top, and the gap of 5.9 eV is HSE06's by our DFT code. These values leave out spin–orbit coupling, which hardly changes the ground state's gap.", "The study in r²SCAN has these doubts. At a charge of +2, but for the move of the valence-band top to HSE06's, holes are bound hardly more deeply than in the perfect crystal, if at all, and may lie on the host. So that charge isn't counted. Whether a charge more positive than +1 is stable isn't known, since that turns on an energy that this method can't give. The hybrid ran only on its structures, so a level beside a charge of +2 isn't settled here either.", "As the Fermi level rises through the gap, the defect's charge goes from +1 to 0, then −1, then −2. (+1/0) lies 0.77 eV above the valence-band top and 5.11 eV below the conduction-band bottom. (0/−1) lies 3.09 eV above the valence-band top and 2.79 eV below the conduction-band bottom. (−1/−2) lies 3.31 eV above the valence-band top and 2.57 eV below the conduction-band bottom.", "Counting from the valence-band top, the study from r²SCAN's energies, in the same gap, has (+2/+1) at 0.18 eV; (+1/0) at 0.89 eV; (0/−1) at 2.92 eV; (−1/−2) at 3.29 eV. Not all of that study's levels are settled.", "At a charge of −2, it has 1 B at 1.43 Å and 1 Sn at 2.04 Å, and 2 O atoms have moved 0.7 to 0.8 Å away from it. At a charge of −1, with one unpaired electron and 91% of the atoms' spin on two O, it has 1 B at 1.46 Å. At a charge of 0, it has 1 O at 1.52 Å and 1 B at 1.54 Å. At a charge of +1, with one unpaired electron and 76% of the atoms' spin on two O, it has 1 O at 1.36 Å and 1 B at 1.48 Å.", "At a charge of +1, HSE06 leaves a force of 1.7 eV/Å, net of any in the perfect cell, on an atom, so that state might gain up to some tenths of an eV by relaxing.", "The charge −1 is stable by only 0.11 eV, which is within this method's error, so it may not be stable at all. In the study in r²SCAN, the last hole at a charge of +1 is bound hardly more deeply, if at all, than one that traps itself in the perfect crystal, which gains 0.75 eV with its self-interaction avoided. So it may belong or pass to the host, and that charge may not be stable. HSE06 often makes so wide a gap too narrow, by a few tenths of an eV or, in the widest, by over 2 eV, so levels may lie further from one edge or both than is given, and one just inside the true gap may be missed."], "on_the_method": {"known_error": "This sort of defect wasn't checked systematically, but donors' levels deeper than 0.1 eV were 0.3 eV from measured ones on average, and anion vacancies' 0.5 eV."}}, "run_times": {"this_property": ["Our DFT code, r²SCAN single point (10 atoms, 98 k-points): 6 s on 4 vCPUs (AMD EPYC).", "Our DFT code, HSE06 single point (10 atoms, 4×4×4 k-mesh): 11 s on 16 vCPUs (AMD EPYC).", "Our DFT code, r²SCAN single point with band energies (10 atoms, 196 k-points, bands at 4 k-points): 8 s on 4 vCPUs (AMD EPYC).", "Our DFT code, r²SCAN DFPT Γ-point phonons, permittivity and Born charges with their ground state (10 atoms, 98 k-points, further k-points of its own for the field's response): 12 s on 16 vCPUs (AMD EPYC).", "pydefect, finite-size charge corrections, 19 runs: 2 to 3 s each on 4 vCPUs, summing to 48 s.", "Its runs, timed or not, include those on the perfect crystal, and the semilocal search for the defect's structures."]}}